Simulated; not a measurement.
{"material": "Ga(010) on ZrO₂(001) (baddeleyite structure)", "family": "metal films on oxides and halides", "design": {"metal": "Ga(010)", "substrate": "ZrO2(001)"}, "interface": "Ga(010) on ZrO₂(001) (baddeleyite structure)", "metal_structure": "α-gallium", "model": "A clean film on a clean face, at 0 K. It is strained to a common cell with at least six of its atoms to a layer, and never to a smaller one or a multiple of that, even where the two lattices match, so it usually meets the face at many different sites. The work of adhesion is the work to part them, or twice the metal's surface energy if that is less. The contact angle follows from it by the Young–Dupré equation.", "method": "r²SCAN+rVV10 with PAW at 450 eV, in the DFT code. The learned potential PET-MAD searched for the face's reconstruction and the film's placing, and DFT relaxed the lowest that it found, with the ceramic's lower half held and the film's outer layers rigid. There is no dipole correction. Each material's crystal and surface energy, and an insulator's band edges, were calculated once beforehand, and aren't among this design's timed runs.", "check_against_measurements": {"summary": "The work of adhesion was compared with published wetting, mostly read at second hand (Harding 1970, Ogino 1973, Li 1992, Gladkikh 2015, and others). Nearly all is of liquid drops, whose works were divided by 0.78, the median ratio of the liquids' measured tensions to the calculated surface energies. On 46 pairs, changes were 0.73 J/m² off, against 0.84 for predicting none, but changes of substrate alone were no better than predicting none, and Fe, Co and Ni on silica came out about 1 J/m² too low. So the least change is supported only for a change of metal. A single contact angle, fitted to all pairs, does better, at 0.60. Pairs that reacted in the laboratory were left out, though some are allowed here, such as Ti on MgO. The angle was not scored, and the height and the barrier are unchecked. Three pairs that were found later, on Y₂O₃ and BaTiO₃, were missed by 0.4 to 0.6 J/m², and leave those figures nearly as they are. Only 16 of the listed crystals were compared, so the rest are unchecked, as are films of Sb, Bi and compounds.", "properties": {"work of adhesion": {"bar": "missed, with an error in a change of 0.73 J/m² where at most 0.45 was allowed, and 73% of signs right where 80% were needed", "least_change_taken_as_resolved": "0.8 J/m²"}}, "failed": {"a work of adhesion's change between two substrates": "an error in a change of 0.68 J/m², against a bar of 0.45 and 0.60 for predicting no change"}}, "known_limit": "The work to part is the strained film's, while the metal's surface energy is the unstrained one. The contact angle, the cap on the work of adhesion and any interface energy therefore mix the two, and may be biased where the strain changes the film's area by over 5%, as it does in this cell. The size of that bias wasn't calculated.", "warnings": ["A barrier below about 1 eV may be no barrier at all, since r²SCAN's Fermi level stops near its own conduction edge, which lies up to 0.8 eV below HSE06's."], "caution": "Some of these results are doubtful; see the notes after them.", "work_of_adhesion_J_per_m2": 0.91, "work_to_part_J_per_m2": 0.91, "work_to_part_before_sides_relax_J_per_m2": 1.47, "work_to_part_by_PET_MAD_J_per_m2": 0.82, "given_back_as_sides_relax_J_per_m2": {"film": 0.21, "ceramic": 0.35}, "contact_angle_degrees": 108, "metal_surface_energy_J_per_m2": 1.32, "ceramic_surface_energy_mean_of_both_faces_J_per_m2": 1.85, "first_layer_above_highest_ceramic_atom_angstrom": 1.66, "first_layer_to_nearest_ceramic_atom": {"Ga–O": {"least_angstrom": 1.95, "mean_angstrom": 2.43, "film_atoms": 10, "film_atoms_near_the_least": 6, "near_means_within_angstrom": 0.35}, "Ga–Zr": {"least_angstrom": 2.79, "mean_angstrom": 3.18, "film_atoms": 10, "film_atoms_near_the_least": 4, "near_means_within_angstrom": 0.35}}, "in_the_top_angstrom_of_a_cell_of_the_bare_face": "2 O and 1 Zr", "area_angstrom2": 107.4, "film_principal_strains": [0.044, 0.0269], "angle_as_laid_between_film_shortest_in_plane_bond_and_face_shortest_repeat_degrees": 7.0, "k_mesh": [3, 3, 1], "electron_barrier_with_HSE06_edges_eV": 0.96, "ceramic_HSE06_gap_on_its_mesh_eV": 5.23, "barrier_range_over_the_middle_atoms_eV": 0.5, "barrier_definition": "The bulk's HSE06 conduction edge, lined up on the electrostatic potential at the slab's middle atoms, less the slab's r²SCAN+rVV10 Fermi level. The range is the span of those atoms' line-ups. That span is between single sites of a thin, relaxed slab, and isn't the mean's error. In 173 test designs the innermost atoms alone moved the mean by at most about 0.25 eV.", "bulk_HSE06_and_r2SCAN_edges_seconds_on_16_CPUs": 103, "crystals": ["ZrO₂ is indexed in P21/c, with a = 5.131 Å, b = 5.232 Å, c = 5.290 Å, β = 99.2°, as DFT relaxed it.", "Ga is indexed in Cmce, with a = 4.461 Å, b = 7.564 Å, c = 4.491 Å, as DFT relaxed it."], "structure_relaxed_by_PET_MAD": {"cell_angstrom": [[10.261, 0.0, 0.0], [0.0, 10.465, 0.0], [0.0, 0.0, 31.714]], "elements": ["O", "O", "O", "O", "O", "O", "O", "O", "Zr", "Zr", "Zr", "Zr", "Zr", "Zr", "Zr", "Zr", "O", "O", "O", "O", "O", "O", "O", "O", "O", "O", "O", "O", "O", "O", "O", "O", "Zr", "Zr", "Zr", "Zr", "Zr", "Zr", "Zr", "Zr", "O", "O", "O", "O", "O", "O", "O", "O", "O", "O", "O", "O", "O", "O", "O", "O", "Zr", "Zr", "Zr", "Zr", "Zr", "Zr", "Zr", "Zr", "O", "O", "O", "O", "O", "O", "O", "O", "O", "O", "O", "O", "O", "O", "O", "O", "Zr", "Zr", "Zr", "Zr", "Zr", "Zr", "Zr", "Zr", "O", "O", "O", "O", "O", "O", "O", "O", "Ga", "Ga", "Ga", "Ga", "Ga", "Ga", "Ga", "Ga", "Ga", "Ga", "Ga", "Ga", "Ga", "Ga", "Ga", "Ga", "Ga", "Ga", "Ga", "Ga", "Ga", "Ga", "Ga", "Ga", "Ga", "Ga", "Ga", "Ga", "Ga", "Ga", "Ga", "Ga", "Ga", "Ga", "Ga", "Ga", "Ga", "Ga", "Ga", "Ga", "Ga", "Ga", "Ga", "Ga", "Ga", "Ga", "Ga", "Ga", "Ga", "Ga", "Ga", "Ga", "Ga", "Ga", "Ga", "Ga", "Ga", "Ga", "Ga", "Ga"], "positions_angstrom": [[1.502, 1.522, 5.5], [1.502, 6.755, 5.5], [6.633, 1.522, 5.5], [6.633, 6.755, 5.5], [3.831, 4.196, 5.853], [3.831, 9.428, 5.853], [8.961, 4.196, 5.853], [8.961, 9.428, 5.853], [0.28, 0.241, 6.418], [0.28, 5.473, 6.418], [5.411, 0.241, 6.418], [5.411, 5.473, 6.418], [2.656, 2.786, 6.655], [2.656, 8.018, 6.655], [7.787, 2.786, 6.655], [7.787, 8.018, 6.655], [4.166, 1.551, 7.164], [4.166, 6.784, 7.164], [9.296, 1.551, 7.164], [9.296, 6.784, 7.164], [1.073, 3.913, 7.59], [1.073, 9.145, 7.59], [6.204, 3.913, 7.59], [6.204, 9.145, 7.59], [1.43, 1.223, 8.071], [1.43, 6.456, 8.071], [6.561, 1.223, 8.071], [6.561, 6.456, 8.071], [3.413, 3.55, 8.598], [3.413, 8.782, 8.598], [8.543, 3.55, 8.598], [8.543, 8.782, 8.598], [5.085, 2.394, 9.004], [5.085, 7.626, 9.004], [10.216, 2.394, 9.004], [10.216, 7.626, 9.004], [2.214, 4.996, 9.369], [2.214, 10.229, 9.369], [7.345, 4.996, 9.369], [7.345, 10.229, 9.369], [3.872, 0.945, 9.763], [3.872, 6.177, 9.763], [9.002, 0.945, 9.763], [9.002, 6.177, 9.763], [0.624, 3.881, 10.402], [0.624, 9.114, 10.402], [5.754, 3.881, 10.402], [5.754, 9.114, 10.402], [1.094, 1.327, 10.749], [1.078, 6.563, 10.75], [6.208, 1.33, 10.732], [6.217, 6.559, 10.747], [3.002, 4.262, 11.271], [2.989, 9.515, 11.272], [8.125, 4.285, 11.247], [8.13, 9.5, 11.273], [4.635, 0.236, 11.658], [4.651, 5.445, 11.654], [9.782, 0.22, 11.651], [9.766, 5.449, 11.651], [1.771, 2.846, 12.052], [1.762, 8.088, 12.016], [6.893, 2.857, 11.996], [6.887, 8.089, 12.043], [3.439, 1.651, 12.533], [3.445, 6.911, 12.426], [8.594, 1.71, 12.384], [8.561, 6.87, 12.515], [0.262, 3.999, 13.006], [0.267, 9.193, 13.0], [5.405, 3.954, 12.998], [5.361, 9.225, 13.016], [0.672, 1.306, 13.49], [0.679, 6.562, 13.521], [5.806, 1.319, 13.454], [5.82, 6.539, 13.476], [2.669, 3.668, 13.899], [2.658, 8.923, 13.905], [7.809, 3.735, 13.843], [7.756, 8.891, 13.881], [4.272, 2.525, 14.348], [4.215, 7.66, 14.273], [9.29, 2.392, 14.282], [9.339, 7.744, 14.314], [1.423, 5.01, 14.647], [1.47, 10.256, 14.706], [6.636, 5.034, 14.715], [6.563, 10.299, 14.674], [2.991, 1.208, 15.342], [3.202, 6.147, 15.157], [8.226, 0.93, 15.045], [8.121, 6.48, 15.41], [4.98, 4.148, 15.532], [5.391, 8.69, 15.614], [0.231, 3.483, 15.573], [-0.155, 9.257, 15.53], [11.411, 5.862, 17.28], [5.487, 7.898, 17.416], [3.206, 11.817, 17.33], [9.602, 9.603, 17.427], [7.422, 14.035, 17.185], [3.985, 5.333, 16.923], [8.019, 7.183, 17.349], [5.977, 11.704, 17.113], [12.374, 9.35, 17.371], [10.301, 13.85, 17.502], [10.567, 7.662, 18.749], [4.436, 9.934, 18.67], [2.514, 14.208, 18.529], [8.47, 12.042, 18.546], [6.34, 5.505, 18.634], [3.123, 7.349, 18.616], [7.14, 9.715, 18.604], [5.092, 13.595, 18.63], [11.135, 11.552, 18.581], [9.112, 5.302, 18.702], [3.382, 6.722, 21.008], [7.486, 8.815, 21.008], [5.434, 13.001, 21.008], [11.591, 10.908, 21.008], [9.538, 4.629, 21.008], [12.268, 4.294, 21.008], [6.111, 6.387, 21.008], [4.059, 10.573, 21.008], [10.216, 8.48, 21.008], [8.164, 12.666, 21.008], [2.356, 8.815, 22.432], [6.46, 10.908, 22.432], [4.408, 4.629, 22.432], [10.565, 13.001, 22.432], [8.512, 6.722, 22.432], [11.242, 6.387, 22.432], [5.085, 8.48, 22.432], [3.033, 12.666, 22.432], [9.19, 10.573, 22.432], [7.137, 4.294, 22.432], [11.591, 5.675, 24.789], [5.434, 7.768, 24.789], [3.382, 11.954, 24.789], [9.538, 9.861, 24.789], [7.486, 14.047, 24.789], [4.059, 5.341, 24.789], [8.163, 7.434, 24.789], [6.111, 11.619, 24.789], [12.268, 9.526, 24.789], [10.216, 13.712, 24.789], [10.565, 7.768, 26.214], [4.408, 9.861, 26.214], [2.356, 14.047, 26.214], [8.512, 11.954, 26.214], [6.46, 5.675, 26.214], [3.033, 7.434, 26.214], [7.137, 9.526, 26.214], [5.085, 13.712, 26.214], [11.242, 11.619, 26.214], [9.19, 5.341, 26.214]]}, "structure_relaxed_by_DFT": {"cell_angstrom": [[10.261, 0.0, 0.0], [0.0, 10.465, 0.0], [0.0, 0.0, 31.714]], "elements": ["O", "O", "O", "O", "O", "O", "O", "O", "Zr", "Zr", "Zr", "Zr", "Zr", "Zr", "Zr", "Zr", "O", "O", "O", "O", "O", "O", "O", "O", "O", "O", "O", "O", "O", "O", "O", "O", "Zr", "Zr", "Zr", "Zr", "Zr", "Zr", "Zr", "Zr", "O", "O", "O", "O", "O", "O", "O", "O", "O", "O", "O", "O", "O", "O", "O", "O", "Zr", "Zr", "Zr", "Zr", "Zr", "Zr", "Zr", "Zr", "O", "O", "O", "O", "O", "O", "O", "O", "O", "O", "O", "O", "O", "O", "O", "O", "Zr", "Zr", "Zr", "Zr", "Zr", "Zr", "Zr", "Zr", "O", "O", "O", "O", "O", "O", "O", "O", "Ga", "Ga", "Ga", "Ga", "Ga", "Ga", "Ga", "Ga", "Ga", "Ga", "Ga", "Ga", "Ga", "Ga", "Ga", "Ga", "Ga", "Ga", "Ga", "Ga", "Ga", "Ga", "Ga", "Ga", "Ga", "Ga", "Ga", "Ga", "Ga", "Ga", "Ga", "Ga", "Ga", "Ga", "Ga", "Ga", "Ga", "Ga", "Ga", "Ga", "Ga", "Ga", "Ga", "Ga", "Ga", "Ga", "Ga", "Ga", "Ga", "Ga", "Ga", "Ga", "Ga", "Ga", "Ga", "Ga", "Ga", "Ga", "Ga", "Ga"], "positions_angstrom": [[1.502, 1.522, 5.5], [1.502, 6.755, 5.5], [6.633, 1.522, 5.5], [6.633, 6.755, 5.5], [3.831, 4.196, 5.853], [3.831, 9.428, 5.853], [8.961, 4.196, 5.853], [8.961, 9.428, 5.853], [0.28, 0.241, 6.418], [0.28, 5.473, 6.418], [5.411, 0.241, 6.418], [5.411, 5.473, 6.418], [2.656, 2.786, 6.655], [2.656, 8.018, 6.655], [7.787, 2.786, 6.655], [7.787, 8.018, 6.655], [4.166, 1.551, 7.164], [4.166, 6.784, 7.164], [9.296, 1.551, 7.164], [9.296, 6.784, 7.164], [1.073, 3.913, 7.59], [1.073, 9.145, 7.59], [6.204, 3.913, 7.59], [6.204, 9.145, 7.59], [1.43, 1.223, 8.071], [1.43, 6.456, 8.071], [6.561, 1.223, 8.071], [6.561, 6.456, 8.071], [3.413, 3.55, 8.598], [3.413, 8.782, 8.598], [8.543, 3.55, 8.598], [8.543, 8.782, 8.598], [5.085, 2.394, 9.004], [5.085, 7.626, 9.004], [10.216, 2.394, 9.004], [10.216, 7.626, 9.004], [2.214, 4.996, 9.369], [2.214, 10.229, 9.369], [7.345, 4.996, 9.369], [7.345, 10.229, 9.369], [3.872, 0.945, 9.763], [3.872, 6.177, 9.763], [9.002, 0.945, 9.763], [9.002, 6.177, 9.763], [0.624, 3.881, 10.402], [0.624, 9.114, 10.402], [5.754, 3.881, 10.402], [5.754, 9.114, 10.402], [1.088, 1.329, 10.714], [1.075, 6.567, 10.716], [6.204, 1.335, 10.696], [6.211, 6.56, 10.719], [2.997, 4.27, 11.254], [2.991, 9.517, 11.251], [8.129, 4.282, 11.222], [8.127, 9.502, 11.252], [4.641, 0.236, 11.67], [4.65, 5.452, 11.678], [9.782, 0.226, 11.67], [9.771, 5.453, 11.662], [1.774, 2.837, 12.066], [1.769, 8.084, 12.024], [6.893, 2.859, 12.0], [6.892, 8.082, 12.058], [3.436, 1.645, 12.494], [3.45, 6.923, 12.408], [8.574, 1.705, 12.367], [8.553, 6.865, 12.484], [0.255, 4.004, 12.986], [0.27, 9.2, 12.968], [5.401, 3.962, 12.969], [5.363, 9.235, 12.997], [0.647, 1.313, 13.432], [0.675, 6.565, 13.465], [5.816, 1.33, 13.416], [5.81, 6.55, 13.45], [2.665, 3.647, 13.878], [2.66, 8.916, 13.891], [7.807, 3.74, 13.812], [7.761, 8.876, 13.862], [4.291, 2.531, 14.352], [4.227, 7.677, 14.297], [9.271, 2.404, 14.295], [9.349, 7.743, 14.316], [1.418, 5.001, 14.622], [1.483, 10.274, 14.676], [6.66, 5.046, 14.724], [6.565, 10.302, 14.662], [2.977, 1.209, 15.257], [3.157, 6.145, 15.092], [8.248, 0.904, 15.032], [8.133, 6.459, 15.36], [4.98, 4.156, 15.49], [5.398, 8.752, 15.581], [0.262, 3.448, 15.542], [-0.124, 9.244, 15.492], [11.382, 5.851, 17.261], [5.456, 7.8, 17.36], [3.214, 11.861, 17.256], [9.575, 9.642, 17.37], [7.473, 14.005, 17.129], [4.0, 5.4, 16.811], [8.018, 7.257, 17.328], [5.924, 11.765, 17.054], [12.377, 9.448, 17.374], [10.295, 13.847, 17.48], [10.59, 7.707, 18.687], [4.458, 9.922, 18.608], [2.534, 14.283, 18.458], [8.471, 12.007, 18.505], [6.4, 5.466, 18.601], [3.076, 7.403, 18.58], [7.112, 9.721, 18.524], [5.067, 13.672, 18.584], [11.143, 11.607, 18.535], [9.092, 5.332, 18.654], [3.384, 6.731, 20.961], [7.489, 8.824, 20.961], [5.436, 13.01, 20.961], [11.593, 10.917, 20.961], [9.541, 4.638, 20.961], [12.27, 4.303, 20.961], [6.114, 6.396, 20.961], [4.061, 10.582, 20.961], [10.218, 8.489, 20.961], [8.166, 12.675, 20.961], [2.358, 8.824, 22.386], [6.463, 10.917, 22.386], [4.41, 4.638, 22.386], [10.567, 13.01, 22.386], [8.515, 6.731, 22.386], [11.244, 6.396, 22.386], [5.088, 8.489, 22.386], [3.035, 12.675, 22.386], [9.192, 10.582, 22.386], [7.14, 4.303, 22.386], [11.593, 5.684, 24.743], [5.436, 7.777, 24.743], [3.384, 11.963, 24.743], [9.541, 9.87, 24.743], [7.489, 14.056, 24.743], [4.061, 5.35, 24.743], [8.166, 7.443, 24.743], [6.114, 11.628, 24.743], [12.27, 9.536, 24.743], [10.218, 13.722, 24.743], [10.567, 7.777, 26.168], [4.41, 9.87, 26.168], [2.358, 14.056, 26.168], [8.515, 11.963, 26.168], [6.463, 5.684, 26.168], [3.035, 7.443, 26.168], [7.14, 9.536, 26.168], [5.088, 13.722, 26.168], [11.244, 11.628, 26.168], [9.192, 5.35, 26.168]]}, "notes_on_the_results": {"warnings": ["Ga(010) is a costly face of α-Ga (1.32 J/m², against 0.75 for (100) by the same method), so it overstates how strongly gallium can hold."]}, "run_times": ["search of a film's placings with PET-MAD (156 atoms): 166 s on 16 vCPUs (AMD EPYC).", "r²SCAN+rVV10 relaxation of a slab, 5 runs (60 to 156 atoms): 123 to 1,027 s each on 16 vCPUs (AMD EPYC, Intel Xeon).", "r²SCAN+rVV10 levels of a slab (156 atoms): 113 s on 16 vCPUs (AMD EPYC)."]}